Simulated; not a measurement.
{"formula": "HfZr5", "space_group": "P6/mmm", "property": "orbital make-up of the electronic states", "method": {"name": "r²SCAN, with Löwdin's projections of the states", "program": "our DFT code", "known_error": "In our tests on 61 crystals, our DFT code and VASP agreed within 0.05 eV on a centre and 1 point on a share nine times in ten, but another choice of orbitals often changes a share by 10 to 60% of itself, and typically moves a centre by 0.1 eV, or by 0.3 for an early metal's d and 0.7 for a metal's p."}, "notes": ["Our DFT code projects the states on free atoms' orbitals, made orthogonal by Löwdin's method, and our own script averages over energy, so counts and shares are approximate.", "A shell's centre is the mean energy of the middle 80% of its filled states, over all its element's atoms, and its marks are the means around their 10% and 90% points. Its count includes its share of the bonds, so a formally empty shell has one too.", "Energies are from the Fermi level, and states are counted down to −17 eV. A shell may have gaps between its marks, so its centre is a mean and needn't be a level. Weight in a distant band can pull a mark far out, and the centre too.", "Densities of states are of both spins, and are converged to about 5%, except beside narrow peaks and in dips. Those at the Fermi level are averaged over about 0.1 eV, so beside a steep edge they take in its tail.", "The rest of the states lies in shells that aren't named, such as most elements' outer s, or in no orbital, as between the atoms. Most metals' empty p shells aren't projected on, so their neighbours' counts and shares take in part of that weight.", "These states are calculated without spin–orbit coupling, which would split Hf 5d."], "values": {"filled_shells": {"Hf 5d": {"electrons_per_atom": 2.8, "centre_eV": -1.67, "lower_mark_eV": -2.8, "upper_mark_eV": -0.6}, "Zr 4d": {"electrons_per_atom": 3.2, "centre_eV": -1.55, "lower_mark_eV": -2.9, "upper_mark_eV": -0.5}}, "states_at_the_fermi_level_per_eV_per_atom": 0.76, "mean_states_per_eV_per_atom_in_ranges_from_the_fermi_level": {"−1.5 to 0 eV": 1.09, "−0.3 to 0 eV": 0.57, "0 to 0.3 eV": 1.1, "0 to 1.5 eV": 1.35}, "shares_at_the_fermi_level_percent": {"Zr 4d": 73, "Hf 5d": 14, "the rest": 13}, "states_at_the_fermi_level_per_eV_per_atom_of_its_element": {"Hf 5d": 0.61, "Zr 4d": 0.66}}, "structure": {"cell": {"a": 5.026, "c": 6.282}, "sites": [["Hf", "1a", 0, 0, 0], ["Zr", "1b", 0, 0, 0.5], ["Zr", "4h", "1/3", "2/3", 0.2486]], "relaxed_in": "r²SCAN", "starting_structure": "a calculated one from the Alexandria database"}, "ground_state": {"method": "r²SCAN", "program": "our DFT code", "energy_above_hull_meV_per_atom": 1, "magnetic_order": "none"}, "notes_on_the_results": {"notes": ["Within 1.5 eV of the Fermi level the density of states, per eV and atom and averaged over about 0.1 eV, is highest (2.34) at the upper end of that range. Within 1.5 eV of the Fermi level it is lowest (0.51) at −0.30 eV."]}, "run_times": {"this_property": ["Our DFT code, r²SCAN single point with density of states (6 atoms, 384 k-points, 2,475-point k-mesh for the density of states): 23 s on 4 vCPUs (AMD EPYC)."]}}